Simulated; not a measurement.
{"formula": "Hf2BN", "space_group": "Cmcm", "property": "orbital make-up of the electronic states", "method": {"name": "r²SCAN, with Löwdin's projections of the states", "program": "our DFT code", "known_error": "In our tests on 61 crystals, our DFT code and VASP agreed within 0.05 eV on a centre and 1 point on a share nine times in ten, but another choice of orbitals often changes a share by 10 to 60% of itself, and typically moves a centre by 0.1 eV, or by 0.3 for an early metal's d and 0.7 for a metal's p."}, "notes": ["Our DFT code projects the states on free atoms' orbitals, made orthogonal by Löwdin's method, and our own script averages over energy, so counts and shares are approximate.", "A shell's centre is the mean energy of the middle 80% of its filled states, over all its element's atoms, and its marks are the means around their 10% and 90% points. Its count includes its share of the bonds, so a formally empty shell has one too.", "What a shell has below the lowest energy that is counted, as in the 2s bands of N, O and F, is left out, so its count can be short.", "Energies are from the Fermi level, and states are counted down to −12 eV. A shell may have gaps between its marks, so its centre is a mean and needn't be a level. Weight in a distant band can pull a mark far out, and the centre too.", "Densities of states are of both spins, and are converged to about 5%, except beside narrow peaks and in dips. Those at the Fermi level are averaged over about 0.1 eV, so beside a steep edge they take in its tail.", "The rest of the states lies in shells that aren't named, such as most elements' outer s, or in no orbital, as between the atoms. Most metals' empty p shells aren't projected on, so their neighbours' counts and shares take in part of that weight.", "These states are calculated without spin–orbit coupling, which would split Hf 5d."], "values": {"filled_shells": {"Hf 5d": {"electrons_per_atom": 2.7, "centre_eV": -3.68, "lower_mark_eV": -7.5, "upper_mark_eV": -0.8}, "B 2p": {"electrons_per_atom": 2.5, "centre_eV": -4.09, "lower_mark_eV": -8.3, "upper_mark_eV": -2.0}, "N 2p": {"electrons_per_atom": 4.1, "centre_eV": -5.89, "lower_mark_eV": -7.5, "upper_mark_eV": -4.2}}, "states_at_the_fermi_level_per_eV_per_atom": 0.24, "mean_states_per_eV_per_atom_in_ranges_from_the_fermi_level": {"−1.5 to 0 eV": 0.24, "−0.3 to 0 eV": 0.17, "0 to 0.3 eV": 0.34, "0 to 1.5 eV": 0.39}, "shares_at_the_fermi_level_percent": {"Hf 5d": 81, "B 2p": 7, "N 2p": 7, "the rest": 5}, "states_at_the_fermi_level_per_eV_per_atom_of_its_element": {"Hf 5d": 0.39, "B 2p": 0.07, "N 2p": 0.064}}, "structure": {"cell": {"a": 3.335, "b": 18.516, "c": 3.18}, "sites": [["Hf", "4c", 0, 0.0721, 0.25], ["Hf", "4c", 0, 0.3083, 0.25], ["B", "4c", 0, 0.4748, 0.25], ["N", "4c", 0, 0.1908, 0.25]], "relaxed_in": "r²SCAN", "starting_structure": "a calculated one from the Alexandria database"}, "ground_state": {"method": "r²SCAN", "program": "our DFT code", "energy_above_hull_meV_per_atom": 63, "magnetic_order": "none"}, "notes_on_the_results": {"notes": ["Within 1.5 eV of the Fermi level the density of states, per eV and atom and averaged over about 0.1 eV, is highest (0.61) at +0.70 eV. It stays above half of that from +0.08 to +1.08 eV. Within 1.5 eV of the Fermi level it is lowest (0.16) at −0.20 eV."]}, "run_times": {"this_property": ["Our DFT code, r²SCAN single point with density of states (8 atoms, 11×11×11 k-mesh, 8,400-point k-mesh for the density of states): 42 s on 16 vCPUs (AMD EPYC)."]}}